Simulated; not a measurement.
{"formula": "La2Ru2Ga", "space_group": "Cmce", "property": "Bader charges", "method": {"name": "r²SCAN, with Bader's analysis of the density", "program": "our DFT code", "known_error": "In our tests on over 100 crystals, our DFT code's and VASP's mean charges of an element differed by 0.01 e in the median, and by about 0.3 e at most, in perchlorates, where our DFT code's match a calculation with all the electrons."}, "notes": ["A Bader charge is not an oxidation state: in a salt it's usually smaller, and in an alloy it also counts how the atoms share the space.", "Our own script averages the atoms' charges, and gives any maximum of the density on a bond between two like atoms of a non-metal or metalloid to those atoms.", "Electrons between the atoms, as in an electride, count as an atom's unless the density has a maximum there."], "values": {"mean_charges_e": {"La": 1.2, "Ru": -1.13, "Ga": -0.14}, "mean_basin_volumes_Å3": {"La": 22.6, "Ru": 23.1, "Ga": 18.5}}, "structure": {"cell": {"a": 6.011, "b": 10.55, "c": 6.929}, "sites": [["La", "8f", 0, 0.1577, 0.4238], ["Ru", "8e", 0.25, 0.398, 0.25], ["Ga", "4a", 0, 0, 0]], "relaxed_in": "r²SCAN", "starting_structure": "a calculated one, made by putting other elements into a structure from the Materials Project or the Crystallography Open Database and relaxing it with the learned potential PET-OMat"}, "ground_state": {"method": "r²SCAN", "program": "our DFT code", "energy_above_hull_meV_per_atom": 14, "magnetic_order": "none"}, "run_times": {"this_property": ["Our DFT code, r²SCAN single point with Bader charges (10 atoms, 384 k-points): 44 s on 4 vCPUs (AMD EPYC)."]}}